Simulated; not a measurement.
{"title": "an adsorbed WCl₄ taking Cl from the terrace, and leaving as WCl₅, on W(110) with 6 Cl on the cell's terrace", "sort": "a metal adatom's uptake of a ligand, and its desorption", "process": "chemical etching, by neutral molecules or atoms in a vacuum, with no ions, light or solvent", "equation": "*WCl₄ + *Cl → WCl₅(g)", "notation": "A star marks an atom or group that is bound to the metal, and (g) one molecule in the gas. The adatom is written with every ligand that touches it, whether or not that also touches the terrace.", "surface": "W(110), with one W adatom as *WCl₄, and 6 further Cl on the terrace in each cell (5.3 per nm²). A learned potential relaxed 240 arrangements, and DFT 3 of the lowest that have just those ligands on the adatom, a further Cl near it and a whole terrace. The lowest that kept those ligands and the terrace in DFT is used, and another form may be lower.", "series": [{"series": "A metal's adatom takes a ligand from the terrace and desorbs (the element that it takes: Cl; the atoms of that element that it already has: 4; its other ligands, which are O atoms: 0; the atoms of that element on the cell's terrace: 6)", "what_changes": "the metal and its face", "here": "W on W(110)"}, {"series": "A metal's adatom takes a ligand from the terrace and desorbs (the metal and its face: W on W(110); the element that it takes: Cl; its other ligands, which are O atoms: 0; the atoms of that element on the cell's terrace: 6)", "what_changes": "the atoms of that element that it already has", "here": 4}, {"series": "A metal's adatom takes a ligand from the terrace and desorbs (the metal and its face: W on W(110); the element that it takes: Cl; the atoms of that element that it already has: 4; its other ligands, which are O atoms: 0)", "what_changes": "the atoms of that element on the cell's terrace", "here": 6}], "method": {"slab": "The slab was cut from the bulk crystal, with 4 atomic layers. The lowest 2 are held at the bulk's places. For this record DFT relaxed all but the 32 held atoms of the slab's 75 (W₆₅Cl₁₀), in a periodic cell of 10.95 by 10.95 Å at 109° (1.13 nm²) that is 25 Å high.", "dft": "Plane-wave PAW DFT, with a cutoff of 510 eV (around which the plane waves fade out), a 3×3 mesh of k-points centred on Γ, Gaussian smearing of 0.2 eV and a dipole correction. Each gas is one molecule in a box, at the same cutoff. Structures were converged on r²SCAN+rVV10's own forces, to 0.03 eV/Å unless a doubt says otherwise, by our optimiser, in which a learned potential only chooses the next point. Each energy is then a single point with a search for lower electronic states, magnetic ones included. The values in rev-vdW-DF2 and RPBE are such single points on r²SCAN+rVV10's structures, and not those methods' own minima or saddles. RPBE has no dispersion term, so can put a state that dispersion binds, as it does a large adsorbed molecule, far too high.", "search": "Paths were searched with the potential PET-MAD (PET-MAD-S 1.6, learned from r²SCAN without spin), with D3(BJ) added. From 6 choices of reacting atoms it relaxed 384 poses with the bonds half made, tried to climb from 18 of them to saddles, and drove the bonds from 40 other starts, and found 53 paths, repeats included. The choices were of these sorts: with Cl pulled along the terrace; with Cl pulled off the terrace. 5 of the lowest paths were then tried in DFT. Each saddle has a negative curvature in DFT, and was followed down on both sides. A lower path, or another reaction altogether, may exist. Beside those counts, a second search from 54 new starts, with another learned potential, offered DFT two further paths. DFT's choice at that stage came from it. The path from those searches leaves out a move of over 1 Å on the terrace. So a learned potential tried 177 hops, turns and uptakes, in search of a whole route, with any minima that the terrace's symmetry or an exchange of like atoms relates taken as one. DFT sized 1 route, by a few steps of relaxation at new minima, and across the proposed modes of new saddles. The record gives the best that DFT then followed, with each saddle converged and followed down on both sides. Not every saddle's vibrations were calculated, and at those without, only a few directions were tested for a second negative curvature.", "zero_point_terms": "They are harmonic, from the vibrations of 10 atoms at and around the reacting bonds, with all the others held.", "warnings": "The optimiser's points go through the program's interface for dynamics, which can warn of a trajectory's energy whenever the search jumps to an unrelated structure. A real change of electronic state at a given structure shows against its single point, and is then listed as a doubt."}, "known_errors": ["This sort of step hasn't been checked against measurements. In a related check of 14 measured bonds of H, O, Cl and I atoms to metals, r²SCAN+rVV10 overbound by a mean 12% (28% in the four with a halogen), where RPBE erred by 5%.", "In 25 such steps whose site and path were searched again, from other seeds and harder, the barrier moved by a mean 0.09 eV (16%). It fell by 0.1 to 0.2 eV in four, and rose by 0.1 to 0.5 eV in six. ", "Energies are electronic ones, extrapolated to no smearing, with no zero-point, thermal or entropy terms and no spin–orbit coupling. They hold for this slab and coverage, and the slab's size wasn't varied for this case.", "The adatom stands for one that a step edge, an ion or earlier etching has supplied, and the cost of making it isn't included. Real metals often etch through a thicker reacted layer, or as dimers and trimers, which weren't calculated."], "doubts": ["The leaving molecule has an open shell, for which semilocal DFT without spin–orbit coupling is less sure. That bears only on the energies to the gas."], "reacting_bonds": {"mechanism_searched": "The adatom binds one more Cl, which may also stay bound to the terrace. The path ends at the adsorbed WCl₅, if that has a minimum, and the desorption is then given only as an energy.", "bonds_to_form": ["W65–Cl70"], "bonds_free_to_break_or_stay": ["W63–Cl70", "W64–Cl70"]}, "outcome": "5 saddles were found on the path. The step's largest rise is from the surface before the step to the products apart. At the path's end the new ligand is on 2 terrace atoms.", "values": [{"quantity": "barrier", "definition": "The energy of saddle 5 less that of the surface before the step. It's the path's largest rise from a minimum to a later saddle. Each method takes its own largest such value, among the sound states that it calculated, so in RPBE it's from the surface before the step to saddle 1.", "eV": {"r²SCAN+rVV10": 0.37, "rev-vdW-DF2": 0.45, "RPBE": 0.52}, "agreement": "The slab's 2 methods with dispersion span 0.08 eV, or 22% of r²SCAN+rVV10's value.", "zero_point_term_to_add_eV": {"r²SCAN+rVV10": -0.01}}, {"quantity": "reverse barrier", "definition": "The energy of saddle 5 less that of the path's end. It's the largest such rise on the way back from the path's end, from a minimum that has the new bond, and before any clearly lower one that lacks it.", "eV": {"r²SCAN+rVV10": 0.07, "rev-vdW-DF2": 0.14, "RPBE": 0.11}, "agreement": "The slab's 2 methods with dispersion span 0.07 eV.", "zero_point_term_to_add_eV": {"r²SCAN+rVV10": -0.01}}, {"quantity": "largest rise", "definition": "Each method's own largest rise from one state to a later one, between the reactants and the products, among the states that it calculated. In r²SCAN+rVV10 it's from the surface before the step to the products apart.", "eV": {"r²SCAN+rVV10": 5.96, "rev-vdW-DF2": 5.49, "RPBE": 2.95}, "agreement": "The slab's 2 methods with dispersion span 0.47 eV, or 8% of r²SCAN+rVV10's value.", "zero_point_term_to_add_eV": {"r²SCAN+rVV10": -0.04}}, {"quantity": "reaction energy", "definition": "The energy of the products apart less that of the surface before the step. It's negative where the step releases energy. The surface after is the lowest of 3 relaxed forms.", "eV": {"r²SCAN+rVV10": 5.96, "rev-vdW-DF2": 5.49, "RPBE": 2.95}, "agreement": "The slab's 2 methods with dispersion agree on the sign, and span 0.47 eV, or 8% of r²SCAN+rVV10's value. RPBE, without dispersion, has the same sign as r²SCAN+rVV10.", "zero_point_term_to_add_eV": {"r²SCAN+rVV10": -0.04}}, {"quantity": "reaction energy before anything leaves"}, {"quantity": "desorption energy of what leaves", "definition": "The energy of the products apart less that of the path's end. It includes the surface's relaxation afterwards, and no barrier to it was searched for. The path's end may not be the adsorbed product's lowest form.", "eV": {"r²SCAN+rVV10": 5.67, "rev-vdW-DF2": 5.17, "RPBE": 2.65}, "agreement": "The slab's 2 methods with dispersion agree on the sign, and span 0.50 eV, or 9% of r²SCAN+rVV10's value. RPBE, without dispersion, has the same sign as r²SCAN+rVV10.", "zero_point_term_to_add_eV": {"r²SCAN+rVV10": -0.04}}], "rate_constants": {"about": "log₁₀ of rates in s⁻¹ over one saddle at one site, by harmonic transition-state theory. Each takes its method's energies, and r²SCAN+rVV10's quantum vibrations of the atoms that the zero-point terms cover, with those under 50 cm⁻¹ raised to that. The spread is that of the methods with dispersion. It isn't the whole error, since tunnelling, other paths, anharmonic motion and the other atoms' entropy are left out. None is given where a barrier is too low for the theory, or from a molecule that the method binds by under 3kT. They haven't been checked against measurements, and aren't rates of growth or etching.", "tables": [{"of": "From the surface before the step over saddle 5. The products lie above this saddle, so the whole step can be far slower. In RPBE another of the path's rises is larger, so there the step can be slower than this.", "rates": [{"celsius": 25, "log10_per_second": {"r²SCAN+rVV10": 6.3, "rev-vdW-DF2": 4.9, "RPBE": 5.7}, "spread_in_decades": 1.4}, {"celsius": 250, "log10_per_second": {"r²SCAN+rVV10": 9.0, "rev-vdW-DF2": 8.2, "RPBE": 8.6}, "spread_in_decades": 0.8}, {"celsius": 600, "log10_per_second": {"r²SCAN+rVV10": 10.4, "rev-vdW-DF2": 9.9, "RPBE": 10.2}, "spread_in_decades": 0.5}]}, {"of": "Backwards from the path's end over saddle 5.", "rates": [{"celsius": 25, "log10_per_second": {"r²SCAN+rVV10": 11.6, "rev-vdW-DF2": 10.5, "RPBE": 11.0}, "spread_in_decades": 1.1}, {"celsius": 250, "log10_per_second": {"r²SCAN+rVV10": 12.1, "rev-vdW-DF2": 11.5, "RPBE": 11.8}, "spread_in_decades": 0.6}, {"celsius": 600, "log10_per_second": {"r²SCAN+rVV10": null, "rev-vdW-DF2": 12.0, "RPBE": 12.2}}]}]}, "notes": ["In the surface after the step the other adsorbed Cl atoms are in the lowest arrangement that was relaxed for this record, so the energies to the gas include their rearranging.", "A separate search found no form of the adsorbed product that lies more than 0.05 eV below the path's end in r²SCAN+rVV10."], "states": {"about": "All of these are r²SCAN+rVV10's, unless a key names another method. An atom's number is its place in the cell, and a bonded neighbour is any atom within about 1.3 times the sum of the covalent radii, which at a saddle can be a mere contact. Energies count from the surface before the step, with any arriving gas far away. An imaginary wavenumber is from DFT's curvature along a direction that the optimiser's model gave, so its size is a lower limit. Atoms' moments are Hirshfeld's. Where a molecule has no bound empty level, its LUMO is a state of its box. A d band's centre is taken from 10 eV below the Fermi level to 5 eV above. The dipole is the whole cell's, and is positive where its positive end is on top.", "in_order": [{"state": "the surface before the step", "is": "a minimum", "energy_eV": 0.0, "lengths_Å": {"W65–Cl70": 5.78, "W63–Cl70": 2.43, "W64–Cl70": 3.46}, "bonded_neighbours_Å": {"W63": "Cl70 2.43, 10 W at 2.64 to 3.18", "W64": "Cl71 2.51, 10 W at 2.64 to 3.17", "W65": "Cl68 2.29, Cl66 2.39, Cl69 2.40, Cl67 2.41, W53 2.55, W52 2.93, W49 3.00, W56 3.12", "Cl70": "W63 2.43, W59 2.70"}, "bader_charges_e": {"W63": 0.28, "W64": 0.22, "W65": 1.15, "Cl70": -0.59}, "moments_muB": {"cell": 0.23, "W63": 0.0, "W64": 0.0, "W65": 0.26, "Cl70": 0.0}, "work_function_eV": 4.76, "d_band_centres_from_the_fermi_level_eV": {"W63": -0.49, "W64": -0.42, "W65": -0.64}, "dipole_e_Å": 0.2}, {"state": "the path's start", "is": "a minimum", "energy_eV": 0.0, "lengths_Å": {"W65–Cl70": 5.78, "W63–Cl70": 2.43, "W64–Cl70": 3.46}}, {"state": "saddle 1", "is": "a saddle", "energy_eV": 0.31, "lengths_Å": {"W65–Cl70": 5.49, "W63–Cl70": 2.45, "W64–Cl70": 3.53}, "angles_deg": {"W63–Cl70–W65": 69, "W64–Cl70–W65": 52}, "imaginary_wavenumber_per_cm": 67, "bonded_neighbours_Å": {"W63": "Cl70 2.45, 10 W at 2.65 to 3.16", "W64": "Cl71 2.50, 10 W at 2.64 to 3.17", "W65": "Cl69 2.35, Cl68 2.37, Cl66 2.38, Cl67 2.39, W52 2.62, W53 2.68, W49 2.92, W56 3.04", "Cl70": "W63 2.45, W59 2.64"}, "bader_charges_e": {"W63": 0.28, "W64": 0.2, "W65": 1.05, "Cl70": -0.59}, "work_function_eV": 4.52, "dipole_e_Å": 0.35, "other_bonds_since_the_reactants": "W53–Cl68 formed"}, {"state": "intermediate 1", "is": "a minimum", "energy_eV": 0.05, "lengths_Å": {"W65–Cl70": 5.06, "W63–Cl70": 2.42, "W64–Cl70": 3.48}, "bonded_neighbours_Å": {"W63": "Cl70 2.42, 10 W at 2.66 to 3.20", "W64": "Cl71 2.49, 10 W at 2.65 to 3.18", "W65": "Cl69 2.28, Cl66 2.39, Cl68 2.40, Cl67 2.41, W52 2.55, W53 2.96, W49 3.01, W56 3.13", "Cl70": "W63 2.42, W59 2.68"}, "bader_charges_e": {"W63": 0.28, "W64": 0.2, "W65": 1.16, "Cl70": -0.58}, "moments_muB": {"cell": 0.28, "W63": 0.0, "W64": -0.01, "W65": 0.29, "Cl70": 0.0}, "work_function_eV": 4.76, "dipole_e_Å": 0.2, "other_bonds_since_the_reactants": "W53–Cl68 formed, and W52–Cl69 parted"}, {"state": "saddle 2", "is": "a saddle", "energy_eV": 0.13, "lengths_Å": {"W65–Cl70": 4.59, "W63–Cl70": 2.41, "W64–Cl70": 2.87}, "angles_deg": {"W63–Cl70–W65": 83, "W64–Cl70–W65": 61}, "imaginary_wavenumber_per_cm": 58, "bonded_neighbours_Å": {"W63": "Cl70 2.41, 10 W at 2.64 to 3.16", "W64": "Cl71 2.53, Cl70 2.87, 10 W at 2.70 to 3.17", "W65": "Cl69 2.29, Cl66 2.39, Cl68 2.39, Cl67 2.41, W52 2.55, W53 2.95, W49 3.01, W56 3.13", "Cl70": "W63 2.41, W59 2.68, W64 2.87"}, "bader_charges_e": {"W63": 0.27, "W64": 0.25, "W65": 1.16, "Cl70": -0.58}, "moments_muB": {"cell": 0.31, "W63": 0.0, "W64": -0.01, "W65": 0.32, "Cl70": 0.0}, "work_function_eV": 4.73, "dipole_e_Å": 0.22, "other_bonds_since_the_reactants": "W53–Cl68 formed, and W52–Cl69 parted"}, {"state": "intermediate 2", "is": "a minimum", "energy_eV": 0.12, "lengths_Å": {"W65–Cl70": 4.47, "W63–Cl70": 2.41, "W64–Cl70": 2.69}, "other_bonds_since_the_reactants": "W53–Cl68 formed, and W52–Cl69 parted"}, {"state": "saddle 3", "is": "a saddle", "energy_eV": 0.27, "lengths_Å": {"W65–Cl70": 4.31, "W63–Cl70": 2.43, "W64–Cl70": 2.59}, "angles_deg": {"W63–Cl70–W65": 90, "W64–Cl70–W65": 69}, "imaginary_wavenumber_per_cm": 108, "bonded_neighbours_Å": {"W63": "Cl70 2.43, 10 W at 2.64 to 3.15", "W64": "Cl70 2.59, Cl71 2.94, 10 W at 2.69 to 3.17", "W65": "Cl69 2.29, Cl68 2.39, Cl66 2.40, Cl67 2.42, W52 2.55, W53 2.94, W49 3.04, W56 3.10", "Cl70": "W63 2.43, W64 2.59, W59 2.85"}, "bader_charges_e": {"W63": 0.26, "W64": 0.23, "W65": 1.15, "Cl70": -0.59}, "moments_muB": {"cell": 0.42, "W63": 0.0, "W64": -0.01, "W65": 0.43, "Cl70": 0.0}, "work_function_eV": 4.73, "dipole_e_Å": 0.23, "other_bonds_since_the_reactants": "W53–Cl68 and W57–Cl71 formed, and W52–Cl69 parted"}, {"state": "intermediate 3", "is": "a minimum", "energy_eV": 0.13, "lengths_Å": {"W65–Cl70": 4.26, "W63–Cl70": 2.45, "W64–Cl70": 2.56}, "other_bonds_since_the_reactants": "W53–Cl68 and W57–Cl71 formed, and W52–Cl69 and W64–Cl71 parted"}, {"state": "saddle 4", "is": "a saddle", "energy_eV": 0.18, "lengths_Å": {"W65–Cl70": 4.19, "W63–Cl70": 2.48, "W64–Cl70": 2.52}, "angles_deg": {"W63–Cl70–W65": 92, "W64–Cl70–W65": 72}, "imaginary_wavenumber_per_cm": 87, "bonded_neighbours_Å": {"W63": "Cl70 2.48, 10 W at 2.68 to 3.16", "W64": "Cl70 2.52, 10 W at 2.67 to 3.15", "W65": "Cl69 2.28, Cl68 2.39, Cl66 2.40, Cl67 2.43, W52 2.57, W53 2.93, W49 3.05, W56 3.08", "Cl70": "W63 2.48, W64 2.52"}, "bader_charges_e": {"W63": 0.27, "W64": 0.23, "W65": 1.16, "Cl70": -0.6}, "moments_muB": {"cell": 0.45, "W63": 0.0, "W64": -0.01, "W65": 0.46, "Cl70": 0.0}, "work_function_eV": 4.76, "dipole_e_Å": 0.21, "other_bonds_since_the_reactants": "W53–Cl68 and W57–Cl71 formed, and W52–Cl69 and W64–Cl71 parted"}, {"state": "intermediate 4", "is": "a minimum", "energy_eV": 0.06, "lengths_Å": {"W65–Cl70": 4.12, "W63–Cl70": 2.56, "W64–Cl70": 2.45}, "other_bonds_since_the_reactants": "W53–Cl68, W57–Cl71 and W63–Cl74 formed, and W50–Cl74, W52–Cl69 and W64–Cl71 parted"}, {"state": "saddle 5", "is": "a saddle", "energy_eV": 0.37, "lengths_Å": {"W65–Cl70": 3.32, "W63–Cl70": 2.58, "W64–Cl70": 2.4}, "angles_deg": {"W63–Cl70–W65": 116, "W64–Cl70–W65": 98}, "imaginary_wavenumber_per_cm": 74, "bonded_neighbours_Å": {"W63": "Cl70 2.58, Cl74 2.59, 10 W at 2.65 to 3.18", "W64": "Cl70 2.40, 10 W at 2.63 to 3.15", "W65": "Cl69 2.33, Cl68 2.35, Cl66 2.42, Cl67 2.44, W52 2.62, W53 2.88, W56 3.06, W49 3.08", "Cl70": "W64 2.40, W63 2.58, W52 2.86"}, "bader_charges_e": {"W63": 0.28, "W64": 0.24, "W65": 1.23, "Cl70": -0.58}, "moments_muB": {"cell": 0.82, "W63": 0.0, "W64": 0.01, "W65": 0.71, "Cl70": 0.01}, "work_function_eV": 4.96, "dipole_e_Å": 0.08, "other_bonds_since_the_reactants": "W52–Cl70, W53–Cl68, W57–Cl71 and W63–Cl74 formed, and W50–Cl74, W52–Cl69, W59–Cl70 and W64–Cl71 parted"}, {"state": "the path's end", "is": "a minimum", "energy_eV": 0.29, "lengths_Å": {"W65–Cl70": 2.59, "W63–Cl70": 3.16, "W64–Cl70": 2.54}, "bonded_neighbours_Å": {"W63": "Cl74 2.53, 10 W at 2.62 to 3.15", "W64": "Cl70 2.54, 10 W at 2.67 to 3.16", "W65": "Cl68 2.37, Cl69 2.38, Cl67 2.43, Cl66 2.45, Cl70 2.59, W52 2.63, W53 2.83, W49 2.98, W56 3.13", "Cl70": "W64 2.54, W65 2.59, W52 2.62"}, "bader_charges_e": {"W63": 0.19, "W64": 0.2, "W65": 1.3, "Cl70": -0.59}, "moments_muB": {"cell": 0.66, "W63": 0.0, "W64": 0.0, "W65": 0.6, "Cl70": 0.02}, "work_function_eV": 5.31, "dipole_e_Å": -0.14, "other_bonds_since_the_reactants": "W52–Cl70, W53–Cl68, W57–Cl71 and W63–Cl74 formed, and W50–Cl74, W52–Cl69, W59–Cl70 and W64–Cl71 parted"}, {"state": "the surface after the step", "is": "a minimum", "bonded_neighbours_Å": {"W63": "Cl71 2.48, 10 W at 2.63 to 3.19", "W64": "Cl71 2.59, 10 W at 2.64 to 3.22"}, "bader_charges_e": {"W63": 0.18, "W64": 0.11}, "work_function_eV": 4.41, "dipole_e_Å": 0.43}, {"state": "the leaving gas", "is": "a molecule of WCl₅", "lengths_Å": {"W65–Cl70": 2.31}, "bonded_neighbours_Å": {"W65": "Cl68 2.23, Cl66 2.23, Cl67 2.24, Cl69 2.31, Cl70 2.31", "Cl70": "W65 2.31"}, "bader_charges_e": {"W65": 2.25, "Cl70": -0.49}, "moments_muB": {"molecule": 1.0, "W65": 0.74}, "homo_lumo_gap_eV": {"r²SCAN+rVV10": 0.53}}]}, "structures": {"about": "Positions in Å of the reacting groups and the atoms that hold them, with the vacuum along +z. The minima and saddles are r²SCAN+rVV10's. The slab is periodic in its plane, so two bonded atoms may be printed a cell apart.", "the path's start": "W49 3.65 5.16 12.73; W52 4.52 2.53 12.72; W53 6.37 5.19 12.62; W56 7.23 2.64 12.77; W59 0.06 -0.04 12.71; W63 2.70 0.01 12.62; W64 1.84 2.59 12.60; W65 5.57 4.25 14.86; Cl66 7.38 2.76 15.30; Cl67 3.46 5.37 15.21; Cl68 6.54 5.81 16.22; Cl69 4.26 2.26 15.15; Cl70 1.71 -0.05 14.84", "saddle 1": "W49 3.66 5.16 12.73; W52 4.51 2.52 12.70; W53 6.41 5.23 12.72; W56 7.22 2.64 12.77; W59 0.05 -0.03 12.70; W63 2.70 0.02 12.61; W64 1.83 2.58 12.60; W65 5.31 3.90 14.78; Cl66 7.24 2.63 15.33; Cl67 3.42 5.29 15.24; Cl68 6.61 5.83 15.23; Cl69 4.04 2.02 15.39; Cl70 1.63 -0.17 14.81", "saddle 2": "W49 3.64 5.17 12.73; W52 4.54 2.58 12.62; W53 6.39 5.22 12.72; W56 7.22 2.63 12.77; W59 0.05 -0.03 12.70; W63 2.76 0.01 12.57; W64 1.84 2.57 12.69; W65 5.12 3.65 14.86; Cl66 7.15 2.47 15.29; Cl67 3.37 5.27 15.21; Cl68 6.53 5.56 15.15; Cl69 4.07 2.24 16.33; Cl70 1.76 0.52 14.70", "saddle 3": "W49 3.63 5.16 12.73; W52 4.54 2.58 12.63; W53 6.41 5.21 12.72; W56 7.21 2.62 12.77; W59 0.05 -0.04 12.67; W63 2.74 0.01 12.58; W64 1.81 2.58 12.69; W65 5.16 3.64 14.87; Cl66 7.23 2.49 15.29; Cl67 3.35 5.21 15.22; Cl68 6.51 5.59 15.15; Cl69 4.20 2.24 16.40; Cl70 1.85 0.90 14.66", "saddle 4": "W49 3.62 5.14 12.74; W52 4.57 2.59 12.62; W53 6.41 5.22 12.71; W56 7.22 2.63 12.77; W59 0.06 -0.04 12.64; W63 2.75 0.01 12.64; W64 1.84 2.55 12.64; W65 5.21 3.65 14.87; Cl66 7.29 2.53 15.27; Cl67 3.34 5.15 15.22; Cl68 6.50 5.64 15.14; Cl69 4.31 2.23 16.42; Cl70 1.89 1.10 14.70", "saddle 5": "W49 3.66 5.12 12.73; W52 4.57 2.57 12.69; W53 6.41 5.21 12.72; W56 7.21 2.62 12.80; W59 0.09 -0.05 12.60; W63 2.73 0.02 12.71; W64 1.80 2.60 12.55; W65 5.30 3.72 14.93; Cl66 7.38 2.53 15.25; Cl67 3.34 5.14 15.19; Cl68 6.54 5.70 15.16; Cl69 4.73 2.78 16.98; Cl70 2.65 1.74 14.63", "the path's end": "W49 3.67 5.16 12.70; W52 4.54 2.55 12.65; W53 6.41 5.20 12.76; W56 7.18 2.62 12.78; W59 0.08 -0.03 12.63; W63 2.70 0.00 12.60; W64 1.84 2.58 12.63; W65 5.17 3.79 14.88; Cl66 7.19 2.45 15.23; Cl67 3.33 5.36 15.12; Cl68 6.62 5.63 15.20; Cl69 4.91 3.46 17.22; Cl70 3.10 2.23 14.81"}, "run_times": ["search for an adatom's site with the learned potential PET-MAD and D3(BJ), 2 runs (75 atoms): 602 to 665 s each on 16 vCPUs (AMD EPYC).", "r²SCAN+rVV10 relaxation, with the learned potential PET-MAD choosing the steps, 6 runs (69 to 75 atoms): 94 to 461 s each on 16 vCPUs (AMD EPYC, Intel Xeon).", "r²SCAN+rVV10 single point, with a search for lower electronic states, 6 runs (69 to 75 atoms): 445 to 1,421 s each on 16 vCPUs (AMD EPYC, Intel Xeon).", "r²SCAN+rVV10 relaxations of a molecule in the DFT code, from several shapes and spins (6 atoms): 418 s on 8 vCPUs (AMD EPYC).", "starts for a second search with the learned potential PET-MAD and D3(BJ), 2 runs (75 atoms): 181 to 306 s each on 8 vCPUs (AMD EPYC, Intel Xeon).", "searches for saddles and their ends with a learned potential, and not DFT, 7 runs (75 atoms): 46 to 130 s each on one shared H100.", "single points on a second search's paths with the learned potential PET-MAD and D3(BJ), 2 runs (75 atoms): 57 to 85 s each on 4 vCPUs (Intel Xeon).", "search for the step's paths with the learned potential PET-MAD and D3(BJ), 2 runs (75 atoms): 1,099 to 1,157 s each on 16 vCPUs (AMD EPYC).", "r²SCAN+rVV10 relaxation, with the learned potential PET-MAD choosing the steps, 8 runs (75 atoms): 459 to 2,268 s each on 32 vCPUs (AMD EPYC 9755, Intel Xeon, Intel Xeon Platinum 8375C).", "r²SCAN+rVV10 single point, with a search for lower electronic states, 20 runs (75 atoms): 227 to 1,143 s each on 32 vCPUs (AMD EPYC, AMD EPYC 9755, Intel Xeon, Intel Xeon Platinum 8375C).", "r²SCAN+rVV10 search for saddles and their ends in the DFT code, with the learned potential PET-MAD choosing the steps, 2 runs (75 atoms): 11,112 to 15,374 s each on 32 vCPUs (Intel Xeon, Intel Xeon 6975P-C).", "relaxations with the learned potential PET-MAD and D3(BJ) (69 atoms): 231 s on 8 vCPUs (AMD EPYC).", "r²SCAN+rVV10 relaxation of a molecule in the DFT code, with the learned potential PET-MAD choosing the steps, 2 runs (6 atoms): 81 to 142 s each on 8 vCPUs (AMD EPYC).", "r²SCAN+rVV10 single point of a molecule in the DFT code, with a search for lower electronic states, 2 runs (6 atoms): 52 to 76 s each on 8 vCPUs (AMD EPYC).", "rev-vdW-DF2 single point of a molecule in the DFT code, with a search for lower electronic states (6 atoms): 43 s on 8 vCPUs (AMD EPYC).", "RPBE single point of a molecule in the DFT code, with a search for lower electronic states (6 atoms): 23 s on 8 vCPUs (AMD EPYC).", "rev-vdW-DF2 single point, with a search for lower electronic states, 3 runs (75 atoms): 389 to 625 s each on 32 vCPUs (AMD EPYC, AMD EPYC 9755).", "RPBE single point, with a search for lower electronic states, 3 runs (75 atoms): 248 to 412 s each on 32 vCPUs (AMD EPYC 9755, Intel Xeon).", "rev-vdW-DF2 single points on 3 structures in the DFT code, with a search for lower electronic states (75 atoms): 2,003 s on 32 vCPUs (Intel Xeon).", "RPBE single points on 3 structures in the DFT code, with a search for lower electronic states (75 atoms): 1,869 s on 32 vCPUs (Intel Xeon).", "r²SCAN+rVV10 force constants by finite differences in the DFT code (69 atoms): 723 s on 16 vCPUs (AMD EPYC).", "r²SCAN+rVV10 force constants by finite differences in the DFT code, 8 runs (75 atoms): 2,545 to 7,395 s each on 32 vCPUs (AMD EPYC, AMD EPYC 9755, Intel Xeon).", "r²SCAN+rVV10 force constants by finite differences in the DFT code (6 atoms): 256 s on 8 vCPUs (AMD EPYC).", "relaxations with a learned potential, and not DFT (75 atoms): 1 s on one shared H100.", "r²SCAN+rVV10 rough relaxation of a proposed saddle across its mode in the DFT code, with the learned potential PET-MAD choosing the steps, 6 runs (75 atoms): 346 to 739 s each on 32 vCPUs (AMD EPYC 9755).", "r²SCAN+rVV10 rough relaxation of a proposed minimum in the DFT code, with the learned potential PET-MAD choosing the steps, 5 runs (75 atoms): 431 to 662 s each on 32 vCPUs (AMD EPYC 9755).", "rev-vdW-DF2 single points on 7 structures in the DFT code, with a search for lower electronic states (75 atoms): 2,559 s on 32 vCPUs (AMD EPYC 9755).", "RPBE single points on 7 structures in the DFT code, with a search for lower electronic states (75 atoms): 2,654 s on 32 vCPUs (AMD EPYC 9755)."]}